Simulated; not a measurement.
{"formula": "SrAgScTe3", "space_group": "C2/m", "property": "band gap", "method": {"name": "HSE06, without phonons or spin–orbit coupling, but for the values that name the coupling", "program": "dft", "known_error": "In our tests on 80 compounds of Cu or Ag, HSE06 missed the measured gap by 0.35 eV on average, and was usually too narrow."}, "notes": ["The change that spin–orbit coupling makes to the gap is from HSE06 made self-consistent with it.", "Coordinates of k are in the reciprocal axes of the conventional cell."], "caution": "The crystal's structure or ground state is in some doubt; see the notes after the results.", "structure": {"cell": {"a": 19.063, "b": 4.287, "c": 8.899, "beta": 102.07}, "sites": [["Ag", "4i", 0.0364, 0, 0.7107], ["Sr", "4i", 0.369, 0, 0.9276], ["Sc", "4i", 0.3352, 0, 0.4137], ["Te", "2a", 0, 0, 0], ["Te", "2d", 0, 0.5, 0.5], ["Te", "4i", 0.1754, 0, 0.3678], ["Te", "4i", 0.1853, 0, 0.8206]], "relaxed_in": "r²SCAN+rVV10", "starting_structure": "a calculated one from the Open Quantum Materials Database"}, "values": {"band_gap_eV": 0.84, "gap_type": "indirect", "valence_top_at": "Γ", "conduction_bottom_at": "zone-boundary point k = (1, 0, 0)", "least_direct_gap_eV": 1.0, "least_direct_gap_at": "zone-boundary point k = (1, 0, 0)", "band_gap_with_spin_orbit_eV": 0.68, "least_direct_gap_with_spin_orbit_eV": 0.95}, "ground_state": {"method": "r²SCAN+rVV10", "program": "dft", "energy_above_hull_meV_per_atom": 56, "band_gap_eV": 0.42, "band_gap_with_spin_orbit_eV": 0.31, "magnetic_order": "none"}, "notes_on_the_results": {"notes": ["The remaining notes are on the crystal's structure and ground state.", "The crystal lies 56 meV per atom above another structure of this formula, one from OQMD in space group Pnma."]}, "run_times": {"this_property": ["HSE06 single point with band energies (12 atoms, 60 k-points, bands at 3 k-points): 36 s on 32 vCPUs (Intel Xeon).", "HSE06 single point with band energies (12 atoms, 15 k-points, bands at 1 k-point): 14 s on 16 vCPUs (Intel Xeon).", "HSE06 single point (12 atoms, 60 k-points): 28 s on 32 vCPUs (Intel Xeon).", "HSE06+SOC single point with band energies (12 atoms, 15 k-points, bands at 1 k-point): 88 s on 32 vCPUs (Intel Xeon).", "Together these used 85 vCPU-minutes."]}}